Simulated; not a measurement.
{"material": "amorphous SiO₂/largely crystalline HfO₂ with an oxide layer of 75% Gd and 25% Sr", "family": "dipole layers between amorphous silica and largely crystalline hafnia", "design": {"dopant": "Sr", "codopant": "Gd", "share": 75}, "added_cations_1e14_per_cm2": {"Gd": 5.44, "Sr": 1.81}, "method": "Learned potentials made this structure. NEP89 quenched the two films, and PET-MAD relaxed them, and then, with every mass set to 25 u, melted the middle of the stack at 5000 K, held it at 3200 K for 4.5 ps, cooled it to 1400 K in 9 ps and then to 100 K, and relaxed it. r²SCAN in VASP at 420 eV (PAW, Γ point, dipole correction) then relaxed it for up to 12 steps, towards 0.12 eV/Å. Atoms tagged 0 stayed where the potentials put them, and those tagged 2 moved as one body. A threshold shift is the vacuum step of a blank, which is the same stack with a layer of HfO₂, less this stack's. The learned potential is poor for open 4f shells, so it melted Y in place of Gd, and only the DFT relaxation tells the two apart. There Gd is trivalent, with its 4f electrons held in the core, so their levels are left out of the gap. Our DFT code has no PAW file of Eu, Gd or Yb with 4f in the core, so VASP calculated these cells. The undoped ones are our DFT code's.", "check_against_measurements": "This method missed its check: for six elements, differences between mean shifts were 0.32 V off, where 0.25 was allowed and predicting no change gives 0.44. That supports a large change's direction, and not its size. The other quantities are unchecked. Measured with Gd alone, in other stacks: about −0.35 V from a cap of unknown dose, though +0.11 V without the gate's silicon overlayer (Caraveo-Frescas et al., Applied Physics Letters, 2012). Measured with Sr alone, in other stacks: the most negative of five caps of unknown dose (Kirsch et al., Applied Physics Letters, 2008), whose shifts were 0.25 to 0.6 V in size (Sivasubramani et al., VLSI Symposium 2007).", "limits": "There is no silicon channel, gate metal or fixed charge, and the layer was put at the interface by hand. The potentials have no explicit long-range electrostatics. PET-MAD's energies favour large dipoles more than r²SCAN's do, so it probably exaggerates differences between layers. The slab's free faces can set its gap. The melt's height is fixed by an assumed volume for each oxide, which the added thickness mostly repeats.", "note": "This is one small glass. Its step scatters from glass to glass by 0.6 to 1.2 V, depending on the layer, so only the mean of many is a prediction. A state's shares are of its weight inside VASP's PAW spheres, and another division would give other shares.", "zero_of_the_shifts": "The blank only adds HfO₂ to HfO₂, which should shift nothing, yet its vacuum step lies 0.26 ± 0.05 V from that of the stack with no layer, for an unknown cause. So the zero of these shifts is unsure by about that much, and those from the blank were mostly more negative than the measured ones.", "threshold_shift_of_all_cells_V": {"mean": -0.618, "standard_error": 0.074, "cells": 128, "mean_from_the_stack_with_no_layer": -0.353}, "r2SCAN": {"vacuum_step_hafnia_less_silica_eV": -0.116, "slab_gap_eV": 4.083, "highest_filled_state_shares": {"Si": 0.0, "O": 0.93, "Hf": 0.06, "Gd": 0.01, "Sr": 0.0}, "lowest_empty_state_shares": {"Si": 0.31, "O": 0.5, "Hf": 0.05, "Gd": 0.09, "Sr": 0.04}, "threshold_shift_V": -1.302, "largest_force_left_eV_per_angstrom": 0.255, "dopants": {"Gd": {"effective_coordination_number": 5.25, "oxygen_bond_angstrom": 2.305, "share_of_its_oxygens_on_Si": 0.41, "share_of_its_oxygens_on_Hf": 0.69}, "Sr": {"effective_coordination_number": 4.62, "oxygen_bond_angstrom": 2.521, "share_of_its_oxygens_on_Si": 1.0, "share_of_its_oxygens_on_Hf": 0.1}}, "Si_O_Si_bridges": 40, "oxygens_on_one_Si": 16, "O_O_bonds": 0}, "structure_from_the_learned_potentials": {"cell_angstrom": [10.5, 10.5, 29.0], "elements": "Si O O Si Si Si Si O O Si Si O Si O O O O O O Si O O Si O O O O Si O Si O Si O O O O O O Si O O O Si O Si O Si Si O Si O Si Si O O Si O O O O O O O Si O Si O O O O O O O O O Hf Hf Hf O O O Hf O Hf O Hf O Hf Hf Hf O O O Hf O O Hf Hf O O Hf Hf O O O Hf O O Hf O O Hf O O O O O Hf Hf O O Hf O O Hf O O Hf Hf O O O O O O O O O O O Hf O O O Gd O Gd O O Gd O O Sr O Gd O O Sr Gd Gd O O O", "tags": "0001100000110101011101100110010111110111010011111000110111100100101010101212122222122221221121121121212111221112112121221122122221112112112111221111111111111111111", "positions_angstrom": [[0.76, 0.581, 5.774], [4.452, 4.374, 7.94], [8.65, 3.185, 6.663], [3.585, 3.635, 11.962], [9.567, 4.435, 10.511], [4.683, 7.5, 6.473], [5.706, 1.906, 5.866], [0.191, 9.733, 6.48], [2.17, 0.05, 5.121], [8.631, 1.666, 6.074], [5.806, 8.466, 9.821], [4.437, 7.644, 10.163], [9.533, 9.768, 7.623], [10.454, 4.425, 13.479], [4.379, 6.017, 5.86], [0.185, 5.578, 11.126], [1.183, 1.844, 6.699], [1.676, 0.231, 10.693], [10.139, 3.043, 11.231], [8.396, 1.276, 14.577], [5.341, 3.475, 5.602], [5.639, 9.859, 8.981], [7.749, 6.485, 15.009], [3.704, 10.429, 7.376], [3.813, 7.754, 7.829], [3.975, 10.032, 11.687], [8.164, 4.862, 11.096], [9.352, 4.511, 7.267], [2.787, 3.875, 5.963], [0.958, 5.451, 12.589], [4.206, 8.718, 5.483], [10.19, 2.93, 12.844], [10.262, 9.864, 9.06], [9.074, 7.337, 15.384], [0.896, 1.966, 13.368], [5.676, 10.148, 13.655], [7.197, 1.58, 5.324], [6.305, 8.799, 11.359], [3.225, 4.39, 9.02], [7.401, 6.152, 13.488], [8.646, 0.603, 7.316], [3.853, 3.97, 10.411], [1.56, 3.396, 6.91], [2.054, 3.38, 8.456], [3.12, 7.412, 9.234], [2.364, 4.623, 12.467], [0.79, 9.414, 10.249], [3.173, 0.759, 11.018], [1.88, 8.35, 9.615], [7.62, 7.162, 7.622], [9.89, 1.242, 5.081], [4.726, 0.668, 8.406], [5.099, 9.164, 12.528], [3.137, 2.055, 11.995], [8.622, 8.436, 7.619], [1.784, 1.919, 14.757], [6.968, 7.392, 9.192], [3.947, 1.267, 9.663], [4.924, 3.826, 12.795], [9.582, 4.357, 8.863], [0.354, 4.46, 6.631], [10.447, 8.82, 11.467], [4.675, 0.869, 5.146], [4.265, 4.461, 6.315], [9.307, 1.695, 15.878], [3.661, 10.243, 5.751], [2.607, 5.882, 9.19], [8.454, 5.859, 7.038], [0.978, 6.733, 13.55], [5.608, 1.663, 7.483], [8.708, 2.466, 13.411], [6.298, 7.531, 6.735], [1.5, 10.358, 18.024], [6.544, 1.583, 23.917], [7.582, 1.172, 19.449], [5.106, 1.582, 22.391], [7.926, 1.639, 17.465], [10.362, 5.077, 22.387], [6.219, 10.33, 22.104], [8.989, 5.076, 23.855], [3.693, 6.837, 21.912], [10.356, 1.581, 22.388], [4.066, 10.246, 18.438], [5.104, 8.583, 22.397], [3.691, 10.335, 21.909], [7.692, 10.33, 23.489], [8.951, 3.321, 21.904], [0.745, 6.993, 19.034], [7.694, 6.829, 23.49], [7.695, 3.326, 23.487], [3.766, 9.095, 15.689], [10.129, 5.364, 20.227], [3.733, 8.587, 23.869], [0.564, 3.809, 19.133], [4.988, 5.128, 20.324], [8.944, 6.831, 21.905], [9.197, 10.335, 19.788], [5.845, 10.248, 19.4], [1.292, 8.582, 23.916], [7.526, 4.527, 19.954], [2.442, 6.831, 23.494], [5.887, 3.436, 19.684], [6.228, 3.33, 22.096], [0.205, 1.261, 20.231], [6.539, 10.486, 17.287], [3.203, 3.829, 16.511], [0.978, 3.329, 22.096], [6.55, 5.077, 23.917], [0.527, 1.36, 17.171], [2.209, 5.648, 19.552], [6.484, 7.17, 15.825], [2.444, 3.329, 23.49], [2.59, 5.49, 15.718], [2.393, 8.278, 19.511], [0.971, 6.831, 22.103], [1.19, 7.644, 17.096], [0.969, 10.332, 22.103], [8.151, 6.351, 19.916], [2.44, 10.332, 23.493], [8.985, 8.581, 23.86], [7.598, 9.016, 19.468], [3.905, 6.764, 19.666], [3.735, 1.582, 23.866], [3.7, 3.328, 21.908], [6.22, 5.132, 17.102], [6.22, 6.832, 22.106], [1.298, 5.079, 23.916], [10.356, 8.582, 22.389], [5.111, 5.079, 22.392], [9.257, 7.062, 18.403], [0.47, 5.117, 17.738], [10.376, 8.688, 20.243], [8.941, 10.332, 21.902], [1.98, 2.692, 18.146], [5.143, 1.573, 20.232], [6.545, 8.58, 23.919], [9.334, 10.457, 17.754], [5.054, 8.539, 20.292], [1.292, 1.585, 23.918], [6.83, 3.279, 17.786], [2.86, 8.856, 17.441], [9.716, 2.663, 18.18], [3.738, 5.08, 23.861], [8.985, 1.576, 23.862], [2.24, 0.034, 20.037], [1.228, 3.067, 15.776], [4.255, 6.962, 15.067], [7.812, 4.975, 15.723], [6.738, 6.589, 18.401], [5.068, 0.394, 15.475], [4.07, 7.175, 17.678], [3.418, 2.148, 15.097], [0.279, 9.206, 13.83], [4.519, 7.809, 13.154], [7.897, 8.41, 17.326], [4.569, 4.127, 18.009], [8.698, 10.306, 14.132], [8.407, 7.246, 11.498], [0.437, 5.908, 15.758], [6.746, 3.993, 13.752], [5.062, 4.732, 15.492], [1.353, 0.5, 15.404], [6.924, 1.82, 15.145]]}, "structure_after_r2SCAN": {"cell_angstrom": [10.5, 10.5, 29.0], "elements": "Si O O Si Si Si Si O O Si Si O Si O O O O O O Si O O Si O O O O Si O Si O Si O O O O O O Si O O O Si O Si O Si Si O Si O Si Si O O Si O O O O O O O Si O Si O O O O O O O O O Hf Hf Hf O O O Hf O Hf O Hf O Hf Hf Hf O O O Hf O O Hf Hf O O Hf Hf O O O Hf O O Hf O O Hf O O O O O Hf Hf O O Hf O O Hf O O Hf Hf O O O O O O O O O O O Hf O O O Gd O Gd O O Gd O O Sr O Gd O O Sr Gd Gd O O O", "tags": "0001100000110101011101100110010111110111010011111000110111100100101010101212122222122221221121121121212111221112112121221122122221112112112111221111111111111111111", "positions_angstrom": [[0.76, 0.581, 5.774], [4.452, 4.374, 7.94], [8.65, 3.185, 6.663], [3.644, 3.639, 11.953], [9.619, 4.323, 10.491], [4.683, 7.5, 6.473], [5.706, 1.906, 5.866], [0.191, 9.733, 6.48], [2.17, 0.05, 5.121], [8.631, 1.666, 6.074], [5.812, 8.457, 9.81], [4.46, 7.611, 10.138], [9.533, 9.768, 7.623], [10.413, 4.277, 13.361], [4.379, 6.017, 5.86], [0.159, 5.502, 11.087], [1.183, 1.844, 6.699], [1.718, 0.284, 10.646], [10.23, 2.925, 11.116], [8.388, 1.088, 14.414], [5.341, 3.475, 5.602], [5.639, 9.843, 8.954], [7.668, 6.467, 14.779], [3.704, 10.429, 7.376], [3.813, 7.754, 7.829], [3.997, 9.998, 11.629], [8.184, 4.607, 11.147], [9.352, 4.511, 7.267], [2.787, 3.875, 5.963], [0.94, 5.352, 12.564], [4.206, 8.718, 5.483], [10.24, 2.76, 12.74], [10.27, 9.86, 9.057], [8.985, 7.277, 15.269], [0.964, 1.858, 13.273], [5.653, 10.028, 13.644], [7.197, 1.58, 5.324], [6.333, 8.789, 11.327], [3.22, 4.397, 9.016], [7.479, 6.293, 13.2], [8.646, 0.603, 7.316], [3.855, 3.973, 10.392], [1.56, 3.396, 6.91], [2.054, 3.38, 8.456], [3.126, 7.412, 9.235], [2.366, 4.565, 12.44], [0.843, 9.459, 10.239], [3.221, 0.763, 11.015], [1.91, 8.383, 9.591], [7.62, 7.162, 7.622], [9.89, 1.242, 5.081], [4.726, 0.668, 8.406], [5.089, 9.085, 12.489], [3.245, 2.046, 11.999], [8.622, 8.436, 7.619], [1.792, 1.841, 14.704], [6.985, 7.376, 9.181], [3.985, 1.289, 9.659], [5.021, 3.907, 12.695], [9.582, 4.357, 8.863], [0.354, 4.46, 6.631], [10.534, 8.852, 11.465], [4.675, 0.869, 5.146], [4.265, 4.461, 6.315], [9.325, 1.546, 15.677], [3.661, 10.243, 5.751], [2.59, 5.887, 9.174], [8.454, 5.859, 7.038], [0.913, 6.644, 13.483], [5.608, 1.663, 7.483], [8.738, 2.266, 13.215], [6.298, 7.531, 6.735], [1.362, 10.223, 17.869], [6.453, 1.541, 23.713], [7.493, 1.045, 19.232], [5.015, 1.54, 22.187], [7.847, 1.506, 17.226], [10.271, 5.035, 22.183], [6.127, 10.289, 21.9], [8.898, 5.034, 23.651], [3.602, 6.795, 21.708], [10.265, 1.54, 22.184], [3.996, 10.218, 18.184], [5.013, 8.541, 22.193], [3.6, 10.293, 21.705], [7.6, 10.288, 23.285], [8.86, 3.28, 21.7], [0.694, 6.89, 18.951], [7.603, 6.788, 23.286], [7.604, 3.285, 23.283], [3.554, 9.003, 15.509], [10.053, 5.281, 20.079], [3.642, 8.545, 23.665], [0.314, 3.561, 19.091], [4.963, 5.112, 20.147], [8.853, 6.79, 21.701], [9.089, 10.236, 19.608], [5.773, 10.185, 19.214], [1.201, 8.54, 23.712], [7.458, 4.446, 19.691], [2.35, 6.79, 23.29], [5.795, 3.38, 19.495], [6.136, 3.288, 21.892], [0.054, 1.285, 20.044], [6.465, 10.324, 17.163], [3.107, 3.819, 16.457], [0.887, 3.288, 21.892], [6.459, 5.036, 23.713], [0.435, 1.246, 17.039], [2.196, 5.649, 19.427], [6.377, 7.07, 15.585], [2.352, 3.288, 23.286], [2.412, 5.409, 15.612], [2.329, 8.251, 19.353], [0.88, 6.79, 21.899], [1.103, 7.524, 16.996], [0.878, 10.291, 21.899], [8.075, 6.264, 19.709], [2.348, 10.291, 23.289], [8.894, 8.54, 23.656], [7.531, 8.902, 19.328], [3.842, 6.732, 19.502], [3.643, 1.54, 23.662], [3.609, 3.286, 21.704], [6.181, 4.966, 16.875], [6.128, 6.791, 21.902], [1.207, 5.037, 23.712], [10.264, 8.54, 22.185], [5.02, 5.037, 22.188], [9.216, 6.935, 18.237], [0.439, 4.931, 17.716], [10.285, 8.624, 20.063], [8.85, 10.29, 21.698], [1.791, 2.489, 18.167], [5.057, 1.51, 20.033], [6.454, 8.539, 23.715], [9.255, 10.367, 17.578], [4.971, 8.515, 20.097], [1.201, 1.543, 23.714], [6.735, 3.128, 17.557], [2.737, 8.77, 17.309], [9.549, 2.552, 17.965], [3.647, 5.039, 23.657], [8.894, 1.535, 23.658], [2.208, 0.113, 19.822], [1.178, 2.965, 15.714], [4.095, 6.86, 14.963], [7.701, 4.89, 15.34], [6.705, 6.461, 18.133], [4.933, 0.309, 15.464], [3.98, 7.137, 17.506], [3.395, 2.122, 15.035], [0.339, 9.068, 13.913], [4.474, 7.707, 13.0], [7.81, 8.307, 17.143], [4.513, 4.019, 17.93], [8.72, 10.131, 13.928], [8.555, 7.432, 11.403], [0.268, 5.766, 15.772], [7.09, 4.09, 13.062], [4.802, 4.695, 15.512], [1.363, 0.411, 15.319], [6.959, 1.54, 15.095]]}, "run_times": ["melt and quench of 2 cells with the learned potential PET-MAD, 64 runs (163 atoms): 2,127 to 6,183 s each on 4 vCPUs (AMD EPYC, Intel Xeon).", "r²SCAN relaxation in VASP, 128 runs (163 atoms): 764 to 6,133 s each on 16 vCPUs (AMD EPYC, Intel Xeon).", "HSE06 single point in VASP, 4 runs (163 atoms): 1,410 to 1,821 s each on 16 vCPUs (AMD EPYC, Intel Xeon)."]}